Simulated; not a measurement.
{"formula": "Ge", "space_group": "P6_3/mmc", "property": "dielectric response", "method": {"name": "r²SCAN perturbation theory, at 0 K", "program": "dft", "known_error": "In our tests against measurements, in r²SCAN, electronic permittivities were typically 5% off (81 crystals)."}, "notes": ["The Born charges are zero by symmetry."], "caution": "The crystal's structure or ground state is in some doubt; see the notes after the results.", "structure": {"cell": {"a": 3.996, "c": 6.603}, "sites": [["Ge", "4f", "1/3", "2/3", 0.063]], "relaxed_in": "r²SCAN", "starting_structure": "a calculated one from the Materials Project"}, "values": {"static_permittivity": null, "electronic_permittivity": null, "ionic_permittivity": null, "refractive_index": null, "principal_refractive_indices": null, "birefringence": null, "reflectance_below_the_gap": null, "electronic_polarisability_Å3_per_formula_unit": null, "static_permittivity_tensor": null, "electronic_permittivity_tensor": null, "born_charges_e": null, "infrared_active_frequencies_cm-1": null, "permittivity_that_each_adds": null, "other_optical_frequencies_cm-1": null, "highest_polar_longitudinal_frequency_cm-1": null}, "ground_state": {"method": "r²SCAN", "program": "dft", "energy_above_hull_meV_per_atom": 16, "magnetic_order": "none"}, "notes_on_the_results": {"notes": ["The numbers that follow are only as calculated, and are too unsure to count as results. In r²SCAN the gap is only 0.10 eV, which is too small for us to rely on the response to a field.", "Electronic permittivity ε∞, with the ions held: 15.88 in the plane of a and b and 17.21 along c, with a mean of 16.33. Well below the gap and above the vibrations, the mean gives a refractive index of 4.041, and the birefringence is 0.163, with the higher index for a field along c.", "No vibration is polar, so the static permittivity is the electronic one.", "Optical vibrations at Γ in cm⁻¹: 57 (×2), 223, 238, 282 (×2), 296, 296 (×2).", "The remaining notes are on the crystal's structure and ground state.", "Another structure of this formula, a measured one (COD 9011999) in space group Fd-3m, lies 15 meV per atom below the crystal.", "In r²SCAN, a gap as narrow as this crystal's is often half the real one, or less."]}, "run_times": {"this_property": ["r²SCAN DFPT Γ-point phonons, permittivity and Born charges with their ground state (4 atoms, 600 k-points, 3,240-point k-mesh for the field's response in a reduced basis): 63 s on 16 vCPUs (AMD EPYC)."]}}